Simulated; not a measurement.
{"material": "amorphous SiO₂/largely crystalline HfO₂ with an oxide layer of 75% Ge and 25% Po", "family": "dipole layers between amorphous silica and largely crystalline hafnia", "design": {"dopant": "Po", "codopant": "Ge", "share": 75}, "added_cations_1e14_per_cm2": {"Ge": 5.44, "Po": 1.81}, "method": "Learned potentials made this structure. NEP89 quenched the two films, and PET-MAD relaxed them, and then, with every mass set to 25 u, melted the middle of the stack at 5000 K, held it at 3200 K for 4.5 ps, cooled it to 1400 K in 9 ps and then to 100 K, and relaxed it. r²SCAN at 500 eV (PAW, Γ point, dipole correction) then relaxed it for up to 12 steps, towards 0.12 eV/Å. Atoms tagged 0 stayed where the potentials put them, and those tagged 2 moved as one body. The undoped stacks' and crystalline oxides' values were calculated beforehand in the DFT code, with the same PAW files. A threshold shift is the vacuum step of a blank, which is the same stack with a layer of HfO₂, less this stack's.", "check_against_measurements": "This method missed its check: for six elements, differences between mean shifts were 0.32 V off, where 0.25 was allowed and predicting no change gives 0.44. That supports a large change's direction, and not its size. The other quantities are unchecked. No measured shift was compared for Ge. No measured shift was compared for Po.", "limits": "There is no silicon channel, gate metal or fixed charge, and the layer was put at the interface by hand. The potentials have no explicit long-range electrostatics. PET-MAD's energies favour large dipoles more than r²SCAN's do, so it probably exaggerates differences between layers. The slab's free faces can set its gap. The melt's height is fixed by an assumed volume for each oxide, which the added thickness mostly repeats.", "note": "This is one small glass. Its step scatters from glass to glass by 0.6 to 1.2 V, depending on the layer, so only the mean of many is a prediction. A state's shares are as the DFT code divides it among the atoms, and another division would give other shares.", "zero_of_the_shifts": "The blank only adds HfO₂ to HfO₂, which should shift nothing, yet its vacuum step lies 0.26 ± 0.05 V from that of the stack with no layer, for an unknown cause. So the zero of these shifts is unsure by about that much, and those from the blank were mostly more negative than the measured ones.", "threshold_shift_of_all_cells_V": {"mean": -0.609, "standard_error": 0.074, "cells": 126, "mean_from_the_stack_with_no_layer": -0.348}, "r2SCAN": {"vacuum_step_hafnia_less_silica_eV": -1.355, "slab_gap_eV": 3.019, "highest_filled_state_shares": {"O": 0.96, "Si": 0.02, "Hf": 0.01, "Po": 0.01, "Ge": 0.0}, "lowest_empty_state_shares": {"O": 0.5, "Si": 0.03, "Hf": 0.0, "Po": 0.43, "Ge": 0.04}, "threshold_shift_V": -0.262, "largest_force_left_eV_per_angstrom": 0.095, "dopants": {"Ge": {"effective_coordination_number": 4.35, "oxygen_bond_angstrom": 1.799, "share_of_its_oxygens_on_Si": 0.19, "share_of_its_oxygens_on_Hf": 0.69}, "Po": {"effective_coordination_number": 3.38, "oxygen_bond_angstrom": 2.047, "share_of_its_oxygens_on_Si": 0.57, "share_of_its_oxygens_on_Hf": 0.14}}, "Si_O_Si_bridges": 41, "oxygens_on_one_Si": 14, "O_O_bonds": 0}, "structure_from_the_learned_potentials": {"cell_angstrom": [10.5, 10.5, 29.0], "elements": "O O O O Si O Si O O O O O Si O O Si Si Si O Si Si O O O Si O Si O O Si O O O Si O O O O O Si Si O O Si O O O O O Si Si O O O O O O Si Si O Si O O O Si Si O O Si O O Si O O Hf Hf O O O O O O O O O Hf Hf O Hf O Hf Hf Hf Hf O O Hf O Hf O O O O O O O O Hf Hf O Hf Hf Hf O O O Hf O O O O O O Hf O Hf O O O O O O Hf Hf O O O Hf O O O O Hf Hf O Po O O O O Ge O O O O Po Ge O O O Ge O O O Ge Ge Ge O", "tags": "101100001101111010111001000011101101111100010001011101000000111001010010112112121122211212111222212212111212222211222221211211111212212111122212111111111111111111111111", "positions_angstrom": [[1.993, 8.228, 9.855], [8.443, 6.073, 7.645], [5.961, 5.026, 11.794], [4.552, 8.841, 10.026], [9.724, 2.888, 8.126], [2.887, 0.908, 7.831], [4.263, 3.494, 6.798], [10.034, 6.24, 5.635], [0.088, 9.918, 10.008], [8.459, 0.624, 11.468], [4.219, 4.968, 6.132], [9.545, 6.435, 10.19], [3.481, 1.828, 9.055], [3.888, 6.234, 10.711], [0.884, 4.087, 11.083], [7.697, 0.242, 5.656], [1.494, 2.651, 11.47], [8.454, 5.959, 6.012], [5.866, 0.257, 11.763], [7.645, 4.363, 16.083], [3.923, 8.109, 13.927], [3.634, 6.554, 7.993], [2.22, 6.694, 5.829], [0.377, 1.447, 11.493], [1.938, 1.7, 6.744], [7.77, 4.581, 5.421], [6.352, 8.117, 5.915], [4.83, 7.526, 5.771], [7.493, 4.816, 9.62], [5.421, 10.19, 10.303], [6.827, 2.655, 10.911], [3.028, 2.708, 6.042], [8.898, 8.708, 8.657], [8.883, 5.497, 9.08], [8.655, 2.882, 6.939], [9.354, 1.788, 9.285], [9.26, 8.388, 16.636], [2.446, 4.041, 15.089], [2.467, 2.15, 10.257], [7.067, 1.38, 11.896], [7.491, 9.409, 8.299], [9.236, 10.458, 5.212], [0.541, 7.594, 7.73], [3.169, 3.49, 13.785], [6.641, 9.567, 5.183], [3.904, 3.24, 8.391], [10.012, 4.357, 8.761], [6.838, 9.919, 9.631], [6.643, 8.289, 7.498], [4.547, 5.725, 12.116], [7.181, 4.235, 11.094], [4.535, 2.633, 13.977], [7.672, 0.173, 7.29], [6.117, 1.222, 15.575], [0.144, 10.117, 7.497], [0.609, 8.67, 5.328], [5.844, 3.1, 6.627], [0.024, 8.908, 8.578], [0.727, 7.261, 6.129], [7.322, 1.73, 5.104], [9.742, 0.824, 10.513], [8.901, 3.478, 15.716], [3.497, 4.68, 12.715], [1.306, 0.767, 5.572], [0.179, 10.134, 5.867], [6.032, 2.454, 14.544], [0.671, 2.4, 7.545], [8.51, 4.392, 12.023], [3.73, 6.478, 6.396], [7.495, 7.1, 5.37], [4.671, 0.932, 9.621], [7.357, 3.101, 6.01], [7.632, 2.044, 19.679], [5.26, 9.962, 18.016], [7.428, 7.061, 23.468], [1.022, 3.487, 19.802], [0.535, 9.696, 15.207], [8.576, 1.811, 23.896], [2.334, 9.855, 18.046], [8.902, 3.562, 22.083], [10.315, 1.692, 20.286], [10.168, 9.234, 20.246], [3.326, 5.307, 23.894], [0.928, 3.558, 21.89], [0.889, 8.81, 23.849], [1.236, 10.444, 19.781], [1.554, 0.436, 16.37], [8.577, 8.809, 23.896], [6.431, 3.667, 19.643], [6.177, 3.563, 21.884], [6.42, 0.07, 19.626], [4.705, 0.025, 16.07], [9.125, 5.362, 18.67], [7.428, 3.561, 23.47], [3.332, 8.814, 23.892], [6.136, 8.812, 23.837], [4.768, 8.813, 22.363], [10.412, 7.1, 19.026], [10.02, 8.811, 22.374], [3.331, 1.811, 23.892], [5.043, 6.962, 18.316], [3.648, 3.561, 22.075], [0.042, 0.414, 18.14], [2.463, 7.579, 14.478], [2.214, 5.425, 20.201], [3.652, 7.062, 22.083], [7.46, 4.315, 17.751], [4.767, 1.813, 22.363], [7.431, 0.06, 23.469], [0.887, 1.812, 23.851], [10.019, 1.812, 22.375], [2.181, 3.56, 23.473], [9.06, 8.767, 18.591], [9.934, 3.248, 18.408], [8.9, 7.064, 22.078], [6.131, 5.312, 23.84], [2.181, 7.061, 23.474], [6.178, 7.06, 21.882], [0.93, 7.064, 21.889], [4.999, 5.308, 20.261], [3.651, 0.064, 22.076], [10.202, 4.98, 20.299], [8.105, 0.162, 18.354], [2.186, 0.061, 23.475], [4.89, 3.657, 18.294], [6.474, 7.037, 19.776], [0.716, 2.094, 16.016], [2.435, 3.74, 18.336], [2.354, 1.751, 19.804], [0.884, 5.315, 23.841], [7.56, 5.267, 20.107], [8.574, 5.314, 23.893], [4.765, 5.311, 22.365], [3.682, 5.367, 18.722], [6.135, 1.814, 23.836], [2.279, 8.608, 20.232], [7.967, 7.021, 18.377], [0.398, 3.93, 15.57], [4.993, 8.833, 20.273], [8.904, 0.061, 22.084], [0.93, 0.06, 21.894], [6.179, 0.06, 21.883], [3.767, 8.59, 18.697], [10.015, 5.314, 22.369], [2.518, 6.989, 18.312], [10.24, 5.464, 12.112], [5.021, 1.772, 19.978], [6.335, 3.847, 15.3], [3.56, 9.131, 12.673], [7.46, 8.845, 19.95], [9.22, 1.585, 18.79], [0.696, 8.698, 12.5], [3.549, 1.434, 17.19], [2.229, 2.483, 12.88], [3.03, 0.196, 15.106], [2.052, 9.702, 11.415], [0.901, 8.347, 14.251], [7.067, 2.015, 13.367], [10.206, 5.59, 16.798], [10.16, 7.088, 14.367], [9.273, 6.852, 15.885], [4.818, 8.74, 15.1], [7.8, 5.954, 15.616], [4.745, 6.911, 13.196], [1.417, 7.032, 19.937], [3.688, 2.299, 18.661], [3.571, 7.432, 9.528], [0.083, 4.252, 13.694]]}, "structure_after_r2SCAN": {"cell_angstrom": [10.5, 10.5, 29.0], "elements": "O O O O Si O Si O O O O O Si O O Si Si Si O Si Si O O O Si O Si O O Si O O O Si O O O O O Si Si O O Si O O O O O Si Si O O O O O O Si Si O Si O O O Si Si O O Si O O Si O O Hf Hf O O O O O O O O O Hf Hf O Hf O Hf Hf Hf Hf O O Hf O Hf O O O O O O O O Hf Hf O Hf Hf Hf O O O Hf O O O O O O Hf O Hf O O O O O O Hf Hf O O O Hf O O O O Hf Hf O Po O O O O Ge O O O O Po Ge O O O Ge O O O Ge Ge Ge O", "tags": "101100001101111010111001000011101101111100010001011101000000111001010010112112121122211212111222212212111212222211222221211211111212212111122212111111111111111111111111", "positions_angstrom": [[2.011, 7.975, 10.041], [8.443, 6.073, 7.645], [6.048, 4.814, 11.771], [4.437, 8.844, 10.046], [9.724, 2.888, 8.126], [2.887, 0.908, 7.831], [4.263, 3.494, 6.798], [10.034, 6.24, 5.635], [0.16, 9.841, 10.004], [8.494, 0.479, 11.418], [4.219, 4.968, 6.132], [9.436, 6.325, 10.29], [3.526, 1.799, 9.038], [4.049, 6.095, 10.683], [0.984, 3.963, 11.079], [7.697, 0.242, 5.656], [1.55, 2.504, 11.468], [8.454, 5.959, 6.012], [5.846, 0.138, 11.761], [7.786, 3.873, 16.186], [4.06, 7.84, 13.969], [3.634, 6.554, 7.993], [2.22, 6.694, 5.829], [0.404, 1.342, 11.498], [1.938, 1.7, 6.744], [7.77, 4.581, 5.421], [6.352, 8.117, 5.915], [4.83, 7.526, 5.771], [7.487, 4.647, 9.545], [5.397, 10.14, 10.284], [6.821, 2.452, 10.859], [3.028, 2.708, 6.042], [8.9, 8.714, 8.666], [8.848, 5.46, 9.088], [8.655, 2.882, 6.939], [9.402, 1.759, 9.29], [9.495, 7.846, 16.794], [2.497, 3.795, 15.057], [2.524, 2.01, 10.264], [7.096, 1.209, 11.872], [7.491, 9.409, 8.299], [9.236, 10.458, 5.212], [0.541, 7.594, 7.73], [3.258, 3.278, 13.759], [6.641, 9.567, 5.183], [3.904, 3.24, 8.391], [10.012, 4.357, 8.761], [6.809, 9.821, 9.642], [6.643, 8.289, 7.498], [4.645, 5.522, 12.093], [7.216, 4.018, 11.01], [4.603, 2.406, 13.985], [7.672, 0.173, 7.29], [6.148, 0.846, 15.517], [0.144, 10.117, 7.497], [0.609, 8.67, 5.328], [5.844, 3.1, 6.627], [0.024, 8.908, 8.578], [0.727, 7.261, 6.129], [7.322, 1.73, 5.104], [9.79, 0.746, 10.489], [9.009, 2.956, 15.761], [3.588, 4.475, 12.69], [1.306, 0.767, 5.572], [0.179, 10.134, 5.867], [6.08, 2.138, 14.562], [0.671, 2.4, 7.545], [8.575, 4.068, 11.9], [3.73, 6.478, 6.396], [7.495, 7.1, 5.37], [4.745, 0.907, 9.55], [7.357, 3.101, 6.01], [7.786, 1.451, 19.797], [5.431, 9.413, 18.121], [7.6, 6.445, 23.594], [1.172, 2.89, 19.938], [0.644, 9.301, 15.327], [8.748, 1.196, 24.021], [2.495, 9.286, 18.165], [9.074, 2.947, 22.208], [10.465, 1.091, 20.416], [10.347, 8.648, 20.349], [3.498, 4.692, 24.019], [1.101, 2.943, 22.016], [1.062, 8.195, 23.974], [1.411, 9.856, 19.901], [1.709, -0.011, 16.514], [8.75, 8.194, 24.022], [6.598, 3.076, 19.78], [6.349, 2.948, 22.009], [6.579, -0.537, 19.753], [4.877, -0.425, 16.181], [9.297, 4.768, 18.787], [7.601, 2.946, 23.595], [3.504, 8.199, 24.018], [6.308, 8.197, 23.963], [4.94, 8.198, 22.488], [10.581, 6.49, 19.156], [10.192, 8.196, 22.499], [3.503, 1.196, 24.017], [5.206, 6.373, 18.439], [3.82, 2.946, 22.2], [0.248, -0.074, 18.248], [2.625, 7.256, 14.53], [2.394, 4.833, 20.329], [3.824, 6.446, 22.208], [7.619, 3.766, 17.846], [4.94, 1.198, 22.488], [7.604, -0.556, 23.595], [1.059, 1.197, 23.976], [10.191, 1.197, 22.5], [2.353, 2.944, 23.598], [9.214, 8.154, 18.746], [10.072, 2.675, 18.541], [9.073, 6.449, 22.203], [6.303, 4.697, 23.966], [2.353, 6.446, 23.599], [6.35, 6.444, 22.007], [1.102, 6.449, 22.014], [5.171, 4.709, 20.378], [3.823, -0.552, 22.201], [10.373, 4.384, 20.421], [8.29, -0.442, 18.497], [2.358, -0.555, 23.6], [5.06, 3.056, 18.439], [6.63, 6.433, 19.893], [0.967, 1.672, 16.035], [2.602, 3.136, 18.497], [2.522, 1.152, 19.978], [1.056, 4.7, 23.967], [7.74, 4.666, 20.222], [8.746, 4.698, 24.018], [4.937, 4.695, 22.49], [3.842, 4.779, 18.84], [6.307, 1.199, 23.962], [2.458, 8.012, 20.359], [8.124, 6.428, 18.495], [0.475, 3.458, 15.519], [5.151, 8.242, 20.378], [9.076, -0.554, 22.209], [1.102, -0.555, 22.019], [6.351, -0.555, 22.009], [3.928, 8.012, 18.794], [10.187, 4.699, 22.494], [2.678, 6.401, 18.432], [10.231, 5.186, 12.132], [5.181, 1.164, 20.128], [6.433, 3.46, 15.415], [3.639, 8.901, 12.757], [7.616, 8.239, 20.087], [9.381, 1.005, 18.917], [0.786, 8.352, 12.622], [3.69, 0.893, 17.346], [2.316, 2.276, 12.855], [3.184, -0.307, 15.246], [2.094, 9.416, 11.573], [1.032, 7.963, 14.368], [7.124, 1.807, 13.358], [10.395, 5.032, 16.875], [10.362, 6.639, 14.488], [9.486, 6.335, 16.008], [5.03, 8.355, 15.138], [8.002, 5.463, 15.737], [4.876, 6.688, 13.169], [1.596, 6.438, 20.064], [3.851, 1.718, 18.843], [3.601, 7.321, 9.574], [0.074, 3.911, 13.663]]}, "run_times": ["melt and quench of 2 cells with the learned potential PET-MAD, 64 runs (168 atoms): 3,401 to 5,595 s each on 4 vCPUs (AMD EPYC, Intel Xeon).", "r²SCAN relaxation, 128 runs (168 atoms): 415 to 2,333 s each on 16 vCPUs (AMD EPYC, Intel Xeon).", "HSE06 single point, 4 runs (168 atoms): 967 to 1,011 s each on 16 vCPUs (AMD EPYC)."]}